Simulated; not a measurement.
{"formula": "YbAlPO", "space_group": "Pmc2_1", "property": "orbital make-up of the electronic states", "method": {"name": "r²SCAN, with Löwdin's projections of the states", "program": "our DFT code", "known_error": "In our tests on 61 crystals, our DFT code and VASP agreed within 0.05 eV on a centre and 1 point on a share nine times in ten, but another choice of orbitals often changes a share by 10 to 60% of itself, and typically moves a centre by 0.1 eV, or by 0.3 for an early metal's d and 0.7 for a metal's p."}, "notes": ["Our DFT code projects the states on free atoms' orbitals, made orthogonal by Löwdin's method, and our own script averages over energy, so counts and shares are approximate.", "A shell's centre is the mean energy of the middle 80% of its filled states, over all its element's atoms, and its marks are the means around their 10% and 90% points. Its count includes its share of the bonds, so a formally empty shell has one too.", "Energies are from the valence-band top, and states are counted down to −12 eV. A shell may have gaps between its marks, so its centre is a mean and needn't be a level. Weight in a distant band can pull a mark far out, and the centre too.", "The shares of the highest filled and the lowest empty state are means over any states that are degenerate with them. Those within 0.3 eV can differ, since a flatter band nearby can outweigh that state.", "The rest of the states lies in shells that aren't named, such as most elements' outer s, or in no orbital, as between the atoms. Most metals' empty p shells aren't projected on, so their neighbours' counts and shares take in part of that weight.", "The d shell of Yb is wide enough to take in part of the neighbours' states, so its weight in the filled states can be too high.", "These states are calculated without spin–orbit coupling, which would split Yb 4f, and could mix or swap the make-up of the band edges.", "The remaining notes are on the crystal's structure and ground state.", "r²SCAN binds trivalent Yb too weakly, by about 0.6 eV for each Yb atom beyond its usual error, and divalent YbCl₂ by 0.4, in our tests against measurement.", "r²SCAN puts ytterbium's filled 4f states too high, so the real gap may be much wider than r²SCAN's.", "With spin–orbit coupling a gap in r²SCAN is usually too narrow, so it needn't be nearer the real one than the gap without."], "caution": "Some of these results are doubtful; see the notes after them.", "structure": {"cell": {"a": 4.009, "b": 6.641, "c": 5.594}, "sites": [["Yb", "2a", 0, 0.2114, 0], ["Al", "2b", 0.5, 0.3789, 0.4015], ["P", "2a", 0, 0.2153, 0.5032], ["O", "2b", 0.5, 0.3872, 0.0697]], "relaxed_in": "r²SCAN", "starting_structure": "a calculated one from the Open Quantum Materials Database"}, "values": {"filled_shells": {"Yb 5d": {"electrons_per_atom": 1.2, "centre_eV": -5.49, "lower_mark_eV": -11.2, "upper_mark_eV": -1.8}, "Yb 4f": {"electrons_per_atom": 13.8, "centre_eV": -0.18, "lower_mark_eV": -0.2, "upper_mark_eV": -0.1}, "Al 3p": {"electrons_per_atom": 1.2, "centre_eV": -6.73, "lower_mark_eV": -11.6, "upper_mark_eV": -3.0}, "P 3p": {"electrons_per_atom": 4.0, "centre_eV": -3.76, "lower_mark_eV": -5.7, "upper_mark_eV": -2.8}, "O 2p": {"electrons_per_atom": 5.1, "centre_eV": -7.15, "lower_mark_eV": -8.8, "upper_mark_eV": -5.1}}, "shares_within_0.3_eV_of_the_valence_band_top_percent": {"Yb 4f": 98, "Yb 5d": 1}, "shares_within_0.3_eV_of_the_conduction_band_bottom_percent": {"Yb 5d": 61, "Yb 4f": 10, "Al 3p": 8, "P 3p": 4, "O 2p": 2, "the rest": 15}, "shares_of_the_highest_filled_state_percent": {"Yb 4f": 91, "P 3p": 7, "Yb 5d": 1, "the rest": 1}, "shares_of_the_lowest_empty_state_percent": {"Yb 5d": 72, "Yb 4f": 8, "Al 3p": 6, "P 3p": 5, "O 2p": 1, "the rest": 8}}, "ground_state": {"method": "r²SCAN", "program": "our DFT code", "energy_above_hull_meV_per_atom": 125, "magnetic_order": "none"}, "notes_on_the_results": {"notes": ["What a shell has below the lowest energy that is counted, as in the 2s bands of N, O and F, is left out, so its count can be short. That limit may run through a band here, so the marks and centres of Al 3p may depend on it.", "The remaining notes are on the crystal's structure and ground state.", "Spin–orbit coupling takes the ground state's density of states at the Fermi level from 0.00 to 1.21 per eV per atom."]}, "run_times": {"this_property": ["Our DFT code, r²SCAN single point with density of states (8 atoms, 210 k-points, 1,260-point k-mesh for the density of states): 34 s on 16 vCPUs (Intel Xeon)."]}}